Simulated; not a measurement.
{"formula": "K3InPa2Te6", "space_group": "C2/m", "property": "effective masses", "method": {"name": "r²SCAN+rVV10 without spin–orbit coupling or phonons, as the bare bands' conductivity masses, averaged over each edge's carriers at 300 K", "program": "The DFT code and BoltzTraP2 26.3.1"}, "notes": ["A carrier's mass is the harmonic mean over directions.", "The distance to the next band is the least at one k-point, among the states within 0.1 eV of the edge.", "The masses are averaged over magnetic domains.", "The moments are held in their order, which a real crystal may have lost at 300 K. Another order, even of nearly the same energy, can halve or double a heavy mass.", "Values are capped at 50 mₑ. A heavier mass is only rough, and the interpolation's noise can make it far too light.", "In reality an actinide's 5f bands are much changed by spin–orbit coupling and by correlation, which are left out, so the figures for any edge that is made of them are only a rough guide.", "The remaining notes are on the crystal's structure and ground state.", "Few compounds of Pa have been made, so a missing competing phase is likelier than usual.", "A partly filled 5f shell has several states in r²SCAN, and a calculation can end in one that is up to 0.1 eV per atom above the lowest, with another gap and another ranking of the magnetic orders.", "With moments on an open 5f shell, the gap in r²SCAN+rVV10 was typically one to two thirds of HSE06's in our tests, both without spin–orbit coupling, which may narrow them.", "r²SCAN+rVV10 can choose the wrong magnetic order, or give one to a crystal that really has none."], "caution": "Some of these results are doubtful; see the notes after them.", "structure": {"cell": {"a": 20.594, "b": 4.578, "c": 9.75, "beta": 103.64}, "sites": [["K", "2a", 0, 0, 0], ["K", "4i", 0.3454, 0, 0.6602], ["In", "2c", 0, 0, 0.5], ["Pa", "4i", 0.3343, 0, 0.1658], ["Te", "4i", 0.1704, 0, 0.623], ["Te", "4i", 0.1751, 0, 0.0643], ["Te", "4i", 0.481, 0, 0.2478]], "relaxed_in": "r²SCAN+rVV10", "starting_structure": "a calculated one from the Alexandria database"}, "values": {"electron_mass_mₑ": 14, "electron_masses_by_direction_mₑ": {"along b": 7.6, "at 11° from the normal to the ab plane": 16, "at 11° from a": "over 50"}, "electron_density_of_states_mass_mₑ": 7.6, "effective_density_of_conduction_states_at_300_K_per_cm3": 5.3e+20, "distance_to_the_next_conduction_band_of_its_spin_eV": 0.03, "hole_mass_mₑ": 1.9, "hole_masses_by_direction_mₑ": {"at 2° from the normal to the ab plane": 1.1, "along b": 2.7, "at 2° from a": 4.3}, "hole_density_of_states_mass_mₑ": 2.0, "effective_density_of_valence_states_at_300_K_per_cm3": 6.9e+19, "distance_to_the_next_valence_band_of_its_spin_eV": 0.07}, "ground_state": {"method": "r²SCAN+rVV10", "program": "dft", "energy_above_hull_meV_per_atom": 42, "magnetic_order": "antiferromagnetic"}, "notes_on_the_results": {"notes": ["Electrons: 7.61 mₑ along b, 16.3 at 11° from the normal to the ab plane and 56 at 11° from a, with a harmonic mean of 14.3. Their density-of-states mass, with all bands and valleys, is 7.62 mₑ. At the edge's own wavevector, the next band of its spin lies 0.11 eV higher. Among the states within 0.1 eV of the edge, that vertical distance falls to about 0.03 eV.", "The magnetic cell is twice as large as the crystal's primitive cell. That folds the bands, so the next band can be the same one, brought from another wavevector.", "The remaining notes are on the crystal's structure and ground state.", "The ground state's moments on protactinium are the spins alone, without the orbital moments that spin–orbit coupling brings. The real moments on protactinium, and their order, may be quite different, or they may vanish.", "The ground state's band edges weren't searched for again with spin–orbit coupling, so its gap with that may be too wide."], "on_the_method": {"known_error": "We have no test on magnets or on bands as narrow as its electrons', whose masses depend strongly on the functional, and whose real carriers often hop as small polarons."}}, "run_times": {"this_property": ["r²SCAN+rVV10 single point with band energies, 5 runs (24 atoms, 48 k-points, spin-polarised): from 2.5 min (bands at 284 k-points) to 11 min (bands at 320 k-points) on 16 vCPUs, summing to 29 min.", "BoltzTraP2, band interpolation and Boltzmann transport (24 atoms, 24 bands, 543 irreducible k-points): 6 s on 4 vCPUs (AMD EPYC).", "Together these used 7.7 vCPU-hours."]}}